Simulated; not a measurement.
{"formula": "Rh5Ge3", "space_group": "Pbam", "property": "shifts of the vibrations at Γ with pressure", "method": {"name": "harmonic modes at Γ, from force constants by perturbation theory in r²SCAN, in cells with 2% less and more volume, with the shape and atoms relaxed", "program": "The DFT code, with our own scripts for the modes and their slopes", "known_error": "In our only test on a metal, Sb, the slope was nearly twice the measured one, while in 14 insulators without moments, half of 62 measured slopes, all under 10 cm⁻¹ per GPa, were met within 0.4."}, "notes": ["A Grüneisen parameter is −d ln ν/d ln V, and a slope is that times the frequency over the bulk modulus, both at zero pressure and 0 K.", "Under 50 cm⁻¹ neither a Grüneisen parameter nor a slope counts as a value, since a small error in the forces can change them much.", "In our tests, two codes' Grüneisen parameters differed by up to 0.15 for lines above 170 cm⁻¹, and mostly by up to 0.4 for those from 90 to 150, and none under 90 was compared. For a line near 90 cm⁻¹ that pressure softens fast, they were −5.9 and −4.4.", "In our tests on 20 non-magnetic metals in r²SCAN, 1.5 times the k-points along each axis changed the highest line's Grüneisen parameter by 3% or less in 18, and by 10 and 14% in the other two.", "The k-points can move a metal's low modes far: in our tests a denser mesh raised one by half in one metal, and made a large imaginary one real in another.", "Wavevectors q are in the reciprocal axes of the conventional cell."], "caution": "Some of these results are doubtful; see the notes after them.", "values": {"highest_mode_slope_cm-1_per_GPa": 3.0, "highest_mode_gruneisen_parameter": 1.8, "least_gruneisen_parameter_of_modes_from_50_cm-1": 0.4, "modes": [{"frequency_cm-1": 24, "symmetry": "B3u", "allowed_in": "infrared", "gruneisen_parameter": null, "slope_cm-1_per_GPa": null, "kinetic_energy_and_motion": "Rh 52%, Ge 48%"}, {"frequency_cm-1": 70, "symmetry": "Ag", "allowed_in": "Raman", "gruneisen_parameter": 0.7, "slope_cm-1_per_GPa": 0.3, "kinetic_energy_and_motion": "Rh 71%, Ge 29%"}, {"frequency_cm-1": 74, "symmetry": "Au", "allowed_in": "neither Raman nor infrared", "gruneisen_parameter": 2.4, "slope_cm-1_per_GPa": 1.0, "kinetic_energy_and_motion": "Rh 80%, Ge 20%"}, {"frequency_cm-1": 81, "symmetry": "B2u", "allowed_in": "infrared", "gruneisen_parameter": 1.1, "slope_cm-1_per_GPa": 0.5, "kinetic_energy_and_motion": "Rh 69%, Ge 31%"}, {"frequency_cm-1": 83, "symmetry": "B3u", "allowed_in": "infrared", "gruneisen_parameter": 6.9, "slope_cm-1_per_GPa": 3.3, "kinetic_energy_and_motion": "Rh 89%"}, {"frequency_cm-1": 84, "symmetry": "B2g", "allowed_in": "Raman", "gruneisen_parameter": 2.1, "slope_cm-1_per_GPa": 1.0, "kinetic_energy_and_motion": "Rh 71%, Ge 29%"}, {"frequency_cm-1": 86, "symmetry": "B2u", "allowed_in": "infrared", "gruneisen_parameter": 4.2, "slope_cm-1_per_GPa": 2.1, "kinetic_energy_and_motion": "Rh 74%, Ge 26%; stretches Rh–Ge"}, {"frequency_cm-1": 100, "symmetry": "B1g", "allowed_in": "Raman", "gruneisen_parameter": 0.7, "slope_cm-1_per_GPa": 0.4, "kinetic_energy_and_motion": "Rh 62%, Ge 38%"}, {"frequency_cm-1": 112, "symmetry": "Au", "allowed_in": "neither Raman nor infrared", "gruneisen_parameter": 1.9, "slope_cm-1_per_GPa": 1.2, "kinetic_energy_and_motion": "Rh 71%, Ge 29%"}, {"frequency_cm-1": 113, "symmetry": "B2u", "allowed_in": "infrared", "gruneisen_parameter": 4.2, "slope_cm-1_per_GPa": 2.8, "kinetic_energy_and_motion": "Rh 70%, Ge 30%"}, {"frequency_cm-1": 117, "symmetry": "B1u", "allowed_in": "infrared", "gruneisen_parameter": 4.1, "slope_cm-1_per_GPa": 2.8, "kinetic_energy_and_motion": "Rh 92%"}, {"frequency_cm-1": 119, "symmetry": "B3g", "allowed_in": "Raman", "gruneisen_parameter": 1.2, "slope_cm-1_per_GPa": 0.8, "kinetic_energy_and_motion": "Rh 73%, Ge 27%"}, {"frequency_cm-1": 125, "symmetry": "Ag", "allowed_in": "Raman", "gruneisen_parameter": 0.4, "slope_cm-1_per_GPa": 0.3, "kinetic_energy_and_motion": "Ge 75%, Rh 25%"}, {"frequency_cm-1": 132, "symmetry": "B2u", "allowed_in": "infrared", "gruneisen_parameter": 0.5, "slope_cm-1_per_GPa": 0.4, "kinetic_energy_and_motion": "Ge 59%, Rh 41%"}, {"frequency_cm-1": 134, "symmetry": "B3u", "allowed_in": "infrared", "gruneisen_parameter": 2.2, "slope_cm-1_per_GPa": 1.7, "kinetic_energy_and_motion": "Rh 66%, Ge 34%"}, {"frequency_cm-1": 134, "symmetry": "B1u", "allowed_in": "infrared", "gruneisen_parameter": 2.0, "slope_cm-1_per_GPa": 1.5, "kinetic_energy_and_motion": "Rh 52%, Ge 48%"}, {"frequency_cm-1": 136, "symmetry": "B3u", "allowed_in": "infrared", "gruneisen_parameter": 1.3, "slope_cm-1_per_GPa": 1.0, "kinetic_energy_and_motion": "Rh 67%, Ge 33%"}, {"frequency_cm-1": 138, "symmetry": "Au", "allowed_in": "neither Raman nor infrared", "gruneisen_parameter": 3.3, "slope_cm-1_per_GPa": 2.6, "kinetic_energy_and_motion": "Rh 76%, Ge 24%"}, {"frequency_cm-1": 148, "symmetry": "B1g", "allowed_in": "Raman", "gruneisen_parameter": 2.5, "slope_cm-1_per_GPa": 2.1, "kinetic_energy_and_motion": "Rh 79%, Ge 21%"}, {"frequency_cm-1": 149, "symmetry": "B2u", "allowed_in": "infrared", "gruneisen_parameter": 1.4, "slope_cm-1_per_GPa": 1.2, "kinetic_energy_and_motion": "Rh 61%, Ge 39%"}, {"frequency_cm-1": 150, "symmetry": "Ag", "allowed_in": "Raman", "gruneisen_parameter": 0.9, "slope_cm-1_per_GPa": 0.8, "kinetic_energy_and_motion": "Rh 95%"}, {"frequency_cm-1": 163, "symmetry": "B3u", "allowed_in": "infrared", "gruneisen_parameter": 0.7, "slope_cm-1_per_GPa": 0.7, "kinetic_energy_and_motion": "Rh 84%, Ge 16%"}, {"frequency_cm-1": 169, "symmetry": "Ag", "allowed_in": "Raman", "gruneisen_parameter": 1.2, "slope_cm-1_per_GPa": 1.2, "kinetic_energy_and_motion": "Rh 96%"}, {"frequency_cm-1": 170, "symmetry": "B3g", "allowed_in": "Raman", "gruneisen_parameter": 1.32, "slope_cm-1_per_GPa": 1.3, "kinetic_energy_and_motion": "Rh 99%"}, {"frequency_cm-1": 175, "symmetry": "B1g", "allowed_in": "Raman", "gruneisen_parameter": 1.63, "slope_cm-1_per_GPa": 1.7, "kinetic_energy_and_motion": "Rh 78%, Ge 22%"}, {"frequency_cm-1": 178, "symmetry": "B3u", "allowed_in": "infrared", "gruneisen_parameter": 1.21, "slope_cm-1_per_GPa": 1.3, "kinetic_energy_and_motion": "Ge 60%, Rh 40%"}, {"frequency_cm-1": 179, "symmetry": "B2g", "allowed_in": "Raman", "gruneisen_parameter": 1.28, "slope_cm-1_per_GPa": 1.3, "kinetic_energy_and_motion": "Rh 73%, Ge 27%"}, {"frequency_cm-1": 183, "symmetry": "B1g", "allowed_in": "Raman", "gruneisen_parameter": 1.52, "slope_cm-1_per_GPa": 1.6, "kinetic_energy_and_motion": "Rh 65%, Ge 35%"}, {"frequency_cm-1": 192, "symmetry": "B2u", "allowed_in": "infrared", "gruneisen_parameter": 1.68, "slope_cm-1_per_GPa": 1.9, "kinetic_energy_and_motion": "Rh 60%, Ge 40%; stretches Rh–Ge"}, {"frequency_cm-1": 193, "symmetry": "B3u", "allowed_in": "infrared", "gruneisen_parameter": 1.39, "slope_cm-1_per_GPa": 1.6, "kinetic_energy_and_motion": "Rh 68%, Ge 32%; stretches Rh–Ge"}, {"frequency_cm-1": 204, "symmetry": "B2u", "allowed_in": "infrared", "gruneisen_parameter": 2.3, "slope_cm-1_per_GPa": 2.7, "kinetic_energy_and_motion": "Rh 96%"}, {"frequency_cm-1": 206, "symmetry": "B1g", "allowed_in": "Raman", "gruneisen_parameter": 1.84, "slope_cm-1_per_GPa": 2.2, "kinetic_energy_and_motion": "Rh 81%, Ge 19%"}, {"frequency_cm-1": 214, "symmetry": "Ag", "allowed_in": "Raman", "gruneisen_parameter": 1.37, "slope_cm-1_per_GPa": 1.7, "kinetic_energy_and_motion": "Rh 69%, Ge 31%"}, {"frequency_cm-1": 218, "symmetry": "Au", "allowed_in": "neither Raman nor infrared", "gruneisen_parameter": 1.9, "slope_cm-1_per_GPa": 2.4, "kinetic_energy_and_motion": "Ge 65%, Rh 35%; stretches Rh–Ge"}, {"frequency_cm-1": 219, "symmetry": "B3g", "allowed_in": "Raman", "gruneisen_parameter": 1.68, "slope_cm-1_per_GPa": 2.1, "kinetic_energy_and_motion": "Ge 72%, Rh 28%; stretches Rh–Ge"}, {"frequency_cm-1": 223, "symmetry": "B1u", "allowed_in": "infrared", "gruneisen_parameter": 1.73, "slope_cm-1_per_GPa": 2.2, "kinetic_energy_and_motion": "Ge 58%, Rh 42%; stretches Rh–Ge"}, {"frequency_cm-1": 228, "symmetry": "B2g", "allowed_in": "Raman", "gruneisen_parameter": 1.7, "slope_cm-1_per_GPa": 2.3, "kinetic_energy_and_motion": "Rh 55%, Ge 45%; stretches Rh–Ge"}, {"frequency_cm-1": 241, "symmetry": "B3u", "allowed_in": "infrared", "gruneisen_parameter": 0.57, "slope_cm-1_per_GPa": 0.8, "kinetic_energy_and_motion": "Ge 69%, Rh 31%; stretches Rh–Ge"}, {"frequency_cm-1": 253, "symmetry": "Ag", "allowed_in": "Raman", "gruneisen_parameter": 0.56, "slope_cm-1_per_GPa": 0.8, "kinetic_energy_and_motion": "Ge 57%, Rh 43%; stretches Rh–Ge"}, {"frequency_cm-1": 253, "symmetry": "B2u", "allowed_in": "infrared", "gruneisen_parameter": 0.48, "slope_cm-1_per_GPa": 0.7, "kinetic_energy_and_motion": "Ge 69%, Rh 31%; stretches Rh–Ge"}, {"frequency_cm-1": 265, "symmetry": "B1g", "allowed_in": "Raman", "gruneisen_parameter": 0.65, "slope_cm-1_per_GPa": 1.0, "kinetic_energy_and_motion": "Ge 66%, Rh 34%; stretches Rh–Ge"}, {"frequency_cm-1": 275, "symmetry": "Au", "allowed_in": "neither Raman nor infrared", "gruneisen_parameter": 1.12, "slope_cm-1_per_GPa": 1.8, "kinetic_energy_and_motion": "Ge 62%, Rh 38%; stretches Rh–Ge"}, {"frequency_cm-1": 281, "symmetry": "B1u", "allowed_in": "infrared", "gruneisen_parameter": 1.24, "slope_cm-1_per_GPa": 2.0, "kinetic_energy_and_motion": "Ge 56%, Rh 44%; stretches Rh–Ge"}, {"frequency_cm-1": 287, "symmetry": "B2u", "allowed_in": "infrared", "gruneisen_parameter": 1.89, "slope_cm-1_per_GPa": 3.2, "kinetic_energy_and_motion": "Ge 72%, Rh 28%; stretches Rh–Ge"}, {"frequency_cm-1": 289, "symmetry": "B3u", "allowed_in": "infrared", "gruneisen_parameter": 1.8, "slope_cm-1_per_GPa": 3.0, "kinetic_energy_and_motion": "Ge 68%, Rh 32%; stretches Rh–Ge"}], "bulk_modulus_GPa": 172, "percent_change_of_axes_for_1_percent_of_volume": {"a": 0.43, "b": 0.61, "c": -0.04}}, "structure": {"cell": {"a": 5.482, "b": 10.497, "c": 3.943}, "sites": [["Rh", "2a", 0, 0, 0], ["Rh", "4g", 0.1596, 0.2856, 0], ["Rh", "4h", 0.1637, 0.6085, 0.5], ["Ge", "2c", 0, 0.5, 0], ["Ge", "4h", 0.0917, 0.8444, 0.5]], "relaxed_in": "r²SCAN", "starting_structure": "a calculated one from the Materials Project"}, "ground_state": {"method": "r²SCAN", "program": "dft", "energy_above_hull_meV_per_atom": 25, "magnetic_order": "none"}, "notes_on_the_results": {"notes": ["The line at 24 cm⁻¹ moves too unevenly on the two sides to have a single slope. Squeezing and stretching give Grüneisen parameters of 21.12 and 8.68. Any other figure for such a line is the mean of the two sides', and counts as no value.", "If it's really a metal, free electrons largely hide the infrared lines.", "Its harmonic spectrum, by frozen waves, has a mode of 32i cm⁻¹ at q = (0, 0, 1/4), so the crystal may distort at 0 K, and all of this is for the undistorted structure."]}, "run_times": {"this_property": ["r²SCAN relaxation in a fixed cell, 8 runs (16 atoms, 400 k-points): from 16 s (2 steps) to 62 s (4 steps) on 16 vCPUs, summing to 5.6 min.", "r²SCAN DFPT Γ-point phonons with their ground state, 3 runs (16 atoms, 400 k-points): 47 min to 3.0 h each on 16 vCPUs, summing to 4.7 h.", "Together these used 77 vCPU-hours."]}}